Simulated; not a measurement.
{"formula": "Ca2Ni3Ge", "space_group": "P6_3/mmc", "property": "plasma frequency and Fermi velocity", "method": {"name": "r²SCAN", "program": "The DFT code and BoltzTraP2 26.3.1", "known_error": "In our tests on 28 metals, its plasma frequencies missed the measured ones by 13% in the median and were mostly too high, most of all in the magnets Fe and FeSn, at 1.7 and 2.6 times the measured."}, "notes": ["BoltzTraP2 interpolated the bands from 3978 irreducible k-points. The sums over the Fermi surface are at 300 K, without spin–orbit coupling. The plasma frequency is Drude's, unscreened. All electrons are taken to have one mean free path λ, which isn't calculated. Correlations that make electrons heavier are left out."], "values": {"plasma_frequency_eV": 3.07, "rms_fermi_velocity_1e5_m_per_s": 2.91, "resistivity_times_mean_free_path_1e-16_ohm_m2": 16.8, "lowest_plasma_frequency_eV": 2.12, "highest_plasma_frequency_eV": 4.39, "resistivity_times_mean_free_path_along_best_axis_1e-16_ohm_m2": 8.7, "resistivity_times_mean_free_path_along_worst_axis_1e-16_ohm_m2": 31.5}, "structure": {"cell": {"a": 5.214, "c": 8.118}, "sites": [["Ca", "4f", "1/3", "2/3", 0.0634], ["Ni", "6h", 0.8333, 0.6666, 0.25], ["Ge", "2a", 0, 0, 0]], "relaxed_in": "r²SCAN", "starting_structure": "a calculated one from the Alexandria database"}, "ground_state": {"method": "r²SCAN", "program": "dft", "energy_above_hull_meV_per_atom": 74, "magnetic_order": "none"}, "notes_on_the_results": {"notes": ["The plasma frequency is 2.12 eV in the ab plane and 4.39 along c, with a root mean square of 3.07. On their own k-mesh, these sums have 0.68 states per eV and atom at the Fermi level.", "The resistivity times λ is 31.5 × 10⁻¹⁶ Ω m² in the ab plane and 8.70 along c, with a harmonic mean of 16.8.", "The remaining notes are on the crystal's structure and ground state.", "Another structure of this formula, one built by analogy with a form of Ca₂Pd₃Ge, in space group R-3m, lies 10 meV per atom below the crystal."]}, "run_times": {"this_property": ["r²SCAN single point with band energies (12 atoms, 320 k-points, bands at 48 k-points): 30 s on 4 vCPUs (Intel Xeon).", "r²SCAN single point with band energies, 14 runs (12 atoms, 320 k-points): from 8 s (bands at 105 k-points) to 70 s (bands at 994 k-points) on 16 vCPUs, summing to 5.4 min.", "BoltzTraP2, band interpolation and Boltzmann transport, 5 runs (12 atoms, 6 bands): from 4 s (105 irreducible k-points) to 31 s (1,440 irreducible k-points) on 4 vCPUs (AMD EPYC), summing to 52 s.", "BoltzTraP2, band interpolation and Boltzmann transport (12 atoms, 6 bands, 3,978 irreducible k-points): 91 s on 32 vCPUs (AMD EPYC).", "Together these used 2.3 vCPU-hours."]}}